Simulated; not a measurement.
{"material": "La₃Sn₇ on Si(111)", "family": "metallic compounds on silicon and germanium", "design": {"semiconductor": "Si", "face": "(111)", "contact": "La3Sn7"}, "name": "La₃Sn₇ on Si(111)", "semiconductor": "Si", "semiconductor_face": "(111)", "contact": "La3Sn7", "contact_structure": "relaxed from COD 1563210", "contact_space_group": "Cmmm", "spin": "none, so any magnetic order is left out", "terminating_element": null, "segregated_element": null, "method": "Periodic cells of alternating semiconductor and contact, each with two interfaces and its own orientation of the contact, which takes the strain. The learned potential PET-MAD chose each cell's endings and arrangement. Our DFT code then relaxed all but the semiconductor's middle in r²SCAN (PAW, 480 eV). A barrier joins r²SCAN's Fermi level to the bulk's HSE06 band edges through the electrostatic potential in that middle, with spin–orbit coupling in the valence edge. It and the interface energy are means of the cell's two interfaces. The interface energy is against the bulk semiconductor and the strained contact, whose strain energy is the learned potential's, at the chemical potentials given, which are in the middle of any range that is left free, and against the pure element for any added atoms. That with no reservoir has each cell at the potentials that favour it least, of those that the two crystals allow. A relaxation has settled once its forces are under 0.12 eV/Å and the next step promises under 0.03 eV, or once they are under 0.35 eV/Å and two steps have gained under 0.03 eV.", "check_against_measurements": {"summary": "This method failed its comparison with measurements on such contacts. Against published barriers of 12 compound contacts on Si and Ge, half of them sputtered nitrides and most with one reading, it was 0.30 eV off (root mean square). The difference between two contacts was 0.36 eV off, which is worse than the 0.26 eV of predicting none, and had the right sign in only 7 of 18 pairs that differ by 0.2 eV or more. Three of the nitrides, including the worst miss, had an amorphous layer at the interface, which the calculation lacks, but it fails without them too. SiGe and interface energies are unchecked. So these values are this method's, and aren't known to be a real contact's.", "properties": {}}, "notes": ["with one cell, the barrier is that of the arrangement found, and another search could give a different one", "every interface is clean and at 0 K; the search lets the outer 3 to 4 Å of each crystal mix, which for a reactive metal can take up most or all of the contact, as that may be only 11 Å thick", "the search is short and can miss the lowest arrangement, and the barriers have no image lowering or band bending", "the k-mesh is shifted to leave out the zone's centre, so states at a band's very edge aren't sampled; a negative barrier means that the Fermi level lies in the band, and its size is rough", "VASP supplied the band edges' small steps from the k-mesh to the true extrema, and the spin–orbit shift"], "electron_barrier_eV": 0.55, "hole_barrier_eV": 0.57, "hse06_band_gap_eV": 1.12, "interface_energy_J_per_m2": 0.22, "interface_energy_with_no_reservoir_J_per_m2": 0.76, "values_are": "means over the cells", "cells_without_a_result": 0, "barrier_standard_error_eV": 0.14, "barrier_standard_error_is": "from the 0.14 eV by which such a contact's cells usually scatter", "chemical_potentials_against_the_elements_eV": {"Si": 0.0, "La": -1.26, "Sn": -0.54}, "cells": [{"contact_face": "(010)", "contact_strains_percent": [2.0, -2.6], "area_angstrom2": 64.1, "formula": "La15Si80Sn27", "electron_barrier_eV": 0.55, "hole_barrier_eV": 0.57, "interface_energy_J_per_m2": 0.22, "k_mesh": [4, 4, 1], "largest_force_eV_per_angstrom": 0.061, "relaxation_settled": true, "thickest_mixed_layer_angstrom": 0.0, "contact_atoms": 42, "contact_atoms_over_3.6_angstrom_from_the_semiconductors": 32, "structure_from_the_learned_potential": {"lattice_angstrom": [[0.0, 6.662, 0.0], [-9.616, -3.331, 0.0], [0.806, 2.181, 44.387]], "species": ["Sn", "Sn", "Sn", "Sn", "Sn", "Sn", "La", "La", "La", "Si", "Si", "Si", "Si", "Si", "Si", "Si", "Si", "Si", "Si", "Si", "Si", "Si", "Si", "Si", "Si", "Si", "Si", "Si", "Si", "Si", "Si", "Si", "Si", "Si", "Si", "Si", "Si", "Si", "Si", "Si", "Si", "Si", "Si", "Si", "Si", "Si", "Si", "Si", "Si", "Si", "Si", "Si", "Si", "Si", "Si", "Si", "Si", "Si", "Si", "Si", "Si", "Si", "Si", "Si", "Si", "Si", "Si", "Si", "Si", "Si", "Si", "Si", "Si", "Si", "Si", "Si", "Si", "Si", "Si", "Si", "Si", "Si", "Si", "Si", "Si", "Si", "Si", "Si", "Si", "La", "La", "La", "Sn", "Sn", "Sn", "Sn", "Sn", "Sn", "La", "La", "La", "Sn", "Sn", "Sn", "Sn", "Sn", "Sn", "Sn", "Sn", "Sn", "La", "La", "La", "Sn", "Sn", "Sn", "Sn", "Sn", "Sn", "La", "La", "La"], "cartesian_positions_angstrom": [[-4.871, 2.212, -16.552], [-1.666, 5.571, -16.533], [-8.105, -1.072, -16.431], [-3.231, 3.81, -14.617], [-6.484, 0.555, -14.618], [-0.098, 0.779, -14.441], [-3.362, 0.387, -13.77], [-6.419, 3.81, -13.765], [-0.028, 4.192, -13.579], [-3.905, 2.28, -11.486], [-5.686, -1.061, -11.459], [-9.586, -1.231, -11.46], [-1.908, 5.56, -11.44], [-7.696, 2.218, -11.429], [-1.92, 3.308, -10.68], [-7.663, -0.02, -10.656], [-3.815, 0.046, -10.576], [-5.776, 3.368, -10.576], [-9.607, 3.27, -10.552], [-1.904, 3.331, -8.296], [-7.699, -0.0, -8.28], [-3.833, 0.012, -8.23], [-5.771, 3.34, -8.231], [-9.612, 3.326, -8.214], [-3.827, 4.439, -7.474], [-5.777, 1.109, -7.469], [-9.613, 1.102, -7.462], [-1.912, 1.126, -7.457], [-7.693, -2.209, -7.457], [-7.693, -2.221, -5.104], [-3.846, 4.442, -5.104], [-5.77, 1.11, -5.104], [0.0, 4.442, -5.104], [-1.923, 1.11, -5.104], [-5.77, -1.11, -4.318], [-1.923, 5.552, -4.318], [-3.846, 2.221, -4.318], [-7.693, 2.221, -4.318], [0.0, 2.221, -4.318], [-5.77, -1.11, -1.963], [-1.923, 5.552, -1.963], [-3.846, 2.221, -1.963], [-7.693, 2.221, -1.963], [0.0, 2.221, -1.963], [-3.846, 0.0, -1.178], [0.0, 6.662, -1.178], [-1.923, 3.331, -1.178], [-5.77, 3.331, -1.178], [-7.693, 0.0, -1.178], [-3.846, 0.0, 1.178], [0.0, 6.662, 1.178], [-1.923, 3.331, 1.178], [-5.77, 3.331, 1.178], [-7.693, 0.0, 1.178], [-1.923, 1.11, 1.963], [-7.693, -2.221, 1.963], [0.0, 4.442, 1.963], [-3.846, 4.442, 1.963], [-5.77, 1.11, 1.963], [-1.923, 1.11, 4.318], [-7.693, -2.221, 4.318], [0.0, 4.442, 4.318], [-3.846, 4.442, 4.318], [-5.77, 1.11, 4.318], [0.0, 2.221, 5.104], [-5.77, -1.11, 5.104], [-7.693, 2.221, 5.104], [-1.923, 5.552, 5.104], [-3.846, 2.221, 5.104], [-7.693, 2.208, 7.457], [-3.859, 2.205, 7.457], [-5.774, -1.102, 7.462], [-9.608, -1.11, 7.47], [-1.944, 5.553, 7.475], [-5.774, 3.338, 8.211], [-1.937, 3.317, 8.226], [-9.615, 3.32, 8.23], [-7.687, 0.0, 8.279], [-3.866, 0.0, 8.294], [-5.782, 3.392, 10.551], [-1.957, 3.281, 10.573], [-9.613, 3.292, 10.579], [-7.725, 0.021, 10.655], [-3.855, 0.021, 10.679], [-7.694, -2.217, 11.42], [-3.862, 4.428, 11.435], [-5.804, 1.231, 11.456], [-0.088, 4.387, 11.457], [-1.871, 1.046, 11.487], [-5.723, -0.866, 13.574], [-8.948, 2.847, 13.761], [-2.381, 2.951, 13.765], [-5.653, 2.544, 14.43], [-2.524, -0.476, 14.6], [-8.878, -0.558, 14.617], [-7.262, 1.07, 16.426], [-4.086, 4.417, 16.524], [-0.882, 1.113, 16.533], [-4.096, 1.091, 17.304], [-0.851, 4.438, 17.37], [-7.278, -2.252, 17.364], [-2.482, -0.566, 19.703], [-8.881, -0.583, 19.722], [-5.677, 2.74, 19.718], [-5.676, -0.572, 19.719], [-2.482, 2.754, 19.71], [-8.881, 2.759, 19.737], [-4.076, 4.425, 22.173], [-0.87, 1.097, 22.197], [-7.281, 1.096, 22.187], [-7.282, -2.237, 22.189], [-4.073, 1.093, 22.194], [-0.876, 4.425, 22.185], [-5.687, -0.573, 24.643], [-2.47, 2.761, 24.668], [-8.891, 2.758, 24.659], [-5.681, 2.756, 24.656], [-2.464, -0.592, 24.676], [-8.885, -0.57, 24.66], [-7.285, -2.231, 27.02], [-4.092, 1.072, 27.015], [-0.846, 4.416, 27.078]]}, "structure_relaxed_in_r2scan": {"lattice_angstrom": [[0.0, 6.662, 0.0], [-9.616, -3.331, 0.0], [0.793, 2.184, 44.451]], "species": ["Sn", "Sn", "Sn", "Sn", "Sn", "Sn", "La", "La", "La", "Si", "Si", "Si", "Si", "Si", "Si", "Si", "Si", "Si", "Si", "Si", "Si", "Si", "Si", "Si", "Si", "Si", "Si", "Si", "Si", "Si", "Si", "Si", "Si", "Si", "Si", "Si", "Si", "Si", "Si", "Si", "Si", "Si", "Si", "Si", "Si", "Si", "Si", "Si", "Si", "Si", "Si", "Si", "Si", "Si", "Si", "Si", "Si", "Si", "Si", "Si", "Si", "Si", "Si", "Si", "Si", "Si", "Si", "Si", "Si", "Si", "Si", "Si", "Si", "Si", "Si", "Si", "Si", "Si", "Si", "Si", "Si", "Si", "Si", "Si", "Si", "Si", "Si", "Si", "Si", "La", "La", "La", "Sn", "Sn", "Sn", "Sn", "Sn", "Sn", "La", "La", "La", "Sn", "Sn", "Sn", "Sn", "Sn", "Sn", "Sn", "Sn", "Sn", "La", "La", "La", "Sn", "Sn", "Sn", "Sn", "Sn", "Sn", "La", "La", "La"], "cartesian_positions_angstrom": [[-4.859, 2.194, -16.524], [-1.656, 5.569, -16.472], [-8.116, -1.072, -16.4], [-3.242, 3.797, -14.59], [-6.479, 0.536, -14.631], [-0.1, 0.758, -14.446], [-3.358, 0.374, -13.734], [-6.428, 3.779, -13.728], [-0.03, 4.169, -13.569], [-3.904, 2.297, -11.46], [-5.706, -1.044, -11.439], [-9.6, -1.216, -11.423], [-1.905, 5.563, -11.43], [-7.718, 2.217, -11.413], [-1.93, 3.32, -10.659], [-7.675, -0.014, -10.639], [-3.826, 0.05, -10.576], [-5.786, 3.368, -10.578], [-9.616, 3.288, -10.542], [-1.914, 3.335, -8.282], [-7.7, 0.004, -8.267], [-3.835, 0.016, -8.226], [-5.781, 3.346, -8.227], [-9.618, 3.335, -8.204], [-3.837, 4.442, -7.476], [-5.778, 1.112, -7.472], [-9.618, 1.107, -7.463], [-1.919, 1.128, -7.455], [-7.698, -2.206, -7.455], [-7.693, -2.221, -5.104], [-3.846, 4.442, -5.104], [-5.77, 1.11, -5.104], [0.0, 4.442, -5.104], [-1.923, 1.11, -5.104], [-5.77, -1.11, -4.318], [-1.923, 5.552, -4.318], [-3.846, 2.221, -4.318], [-7.693, 2.221, -4.318], [0.0, 2.221, -4.318], [-5.77, -1.11, -1.963], [-1.923, 5.552, -1.963], [-3.846, 2.221, -1.963], [-7.693, 2.221, -1.963], [0.0, 2.221, -1.963], [-3.846, 0.0, -1.178], [0.0, 6.662, -1.178], [-1.923, 3.331, -1.178], [-5.77, 3.331, -1.178], [-7.693, 0.0, -1.178], [-3.846, 0.0, 1.178], [0.0, 6.662, 1.178], [-1.923, 3.331, 1.178], [-5.77, 3.331, 1.178], [-7.693, 0.0, 1.178], [-1.923, 1.11, 1.963], [-7.693, -2.221, 1.963], [0.0, 4.442, 1.963], [-3.846, 4.442, 1.963], [-5.77, 1.11, 1.963], [-1.923, 1.11, 4.318], [-7.693, -2.221, 4.318], [0.0, 4.442, 4.318], [-3.846, 4.442, 4.318], [-5.77, 1.11, 4.318], [0.0, 2.221, 5.104], [-5.77, -1.11, 5.104], [-7.693, 2.221, 5.104], [-1.923, 5.552, 5.104], [-3.846, 2.221, 5.104], [-7.689, 2.206, 7.454], [-3.851, 2.202, 7.454], [-5.77, -1.107, 7.462], [-9.608, -1.113, 7.471], [-1.934, 5.552, 7.475], [-5.768, 3.327, 8.202], [-1.935, 3.315, 8.223], [-9.605, 3.316, 8.227], [-7.686, -0.004, 8.267], [-3.859, -0.004, 8.282], [-5.771, 3.375, 10.538], [-1.946, 3.277, 10.57], [-9.602, 3.293, 10.575], [-7.712, 0.015, 10.637], [-3.843, 0.01, 10.658], [-7.669, -2.215, 11.407], [-3.863, 4.427, 11.425], [-5.79, 1.219, 11.425], [-0.068, 4.374, 11.436], [-1.869, 1.031, 11.458], [-5.724, -0.846, 13.556], [-8.938, 2.873, 13.716], [-2.392, 2.963, 13.725], [-5.649, 2.562, 14.416], [-2.509, -0.463, 14.564], [-8.887, -0.542, 14.608], [-7.246, 1.065, 16.376], [-4.09, 4.423, 16.455], [-0.89, 1.134, 16.502], [-4.082, 1.106, 17.283], [-0.863, 4.449, 17.3], [-7.273, -2.266, 17.301], [-2.492, -0.57, 19.658], [-8.897, -0.588, 19.683], [-5.687, 2.739, 19.691], [-5.677, -0.571, 19.718], [-2.482, 2.764, 19.715], [-8.892, 2.761, 19.734], [-4.084, 4.413, 22.162], [-0.864, 1.094, 22.243], [-7.283, 1.088, 22.2], [-7.281, -2.243, 22.204], [-4.07, 1.077, 22.203], [-0.878, 4.431, 22.2], [-5.674, -0.579, 24.676], [-2.47, 2.748, 24.691], [-8.89, 2.749, 24.689], [-5.672, 2.766, 24.725], [-2.463, -0.583, 24.749], [-8.883, -0.558, 24.717], [-7.297, -2.219, 27.11], [-4.089, 1.065, 27.114], [-0.873, 4.404, 27.129]]}}], "notes_on_the_results": {"notes": ["the search could add or remove atoms at the chemical potentials given, as if from a reservoir, and the interface energy includes what that gained; had the two crystals been their only source, with pure elements left over, the same cells would give 0.76 J/m², or less if those elements reacted in turn"]}, "run_times": ["structure search with the learned potential PET-MAD (122 atoms): 686 s on 16 vCPUs (AMD EPYC).", "r²SCAN relaxation in our DFT code (122 atoms): 87 s on 16 vCPUs (Intel Xeon).", "r²SCAN single point in our DFT code (122 atoms): 470 s on 16 vCPUs (AMD EPYC)."]}